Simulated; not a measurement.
{"formula": "Hf2RuAu6", "space_group": "C2/m", "property": "Bader charges", "method": {"name": "r²SCAN, with Bader's analysis of the density", "program": "our DFT code", "known_error": "In our tests on over 100 crystals, our DFT code's and VASP's mean charges of an element differed by 0.01 e in the median, and by about 0.3 e at most, in perchlorates, where our DFT code's match a calculation with all the electrons."}, "notes": ["Sites are numbered by element in the order of the structure's list, and are given only where an element's atoms differ by 0.05 e or more.", "A Bader charge is not an oxidation state: in a salt it's usually smaller, and in an alloy it also counts how the atoms share the space.", "Our own script averages the atoms' charges, and gives any maximum of the density on a bond between two like atoms of a non-metal or metalloid to those atoms.", "Electrons between the atoms, as in an electride, count as an atom's unless the density has a maximum there.", "The values leave out spin–orbit coupling."], "structure": {"cell": {"a": 13.064, "b": 3.851, "c": 6.728, "beta": 111.4}, "sites": [["Hf", "4i", 0.4448, 0, 0.7001], ["Ru", "2a", 0, 0, 0], ["Au", "4i", 0.1035, 0, 0.6629], ["Au", "4i", 0.2231, 0, 0.3365], ["Au", "4i", 0.3356, 0, 0.9988]], "relaxed_in": "r²SCAN", "starting_structure": "a calculated one from the Alexandria database"}, "values": {"mean_charges_e": {"Hf": 1.85, "Ru": -0.52, "Au": -0.53}, "charges_of_unlike_sites_e": {"Au1": -0.67, "Au2": -0.51, "Au3": -0.41}, "mean_basin_volumes_Å3": {"Hf": 12.6, "Ru": 16.9, "Au": 19.2}}, "ground_state": {"method": "r²SCAN", "program": "our DFT code", "energy_above_hull_meV_per_atom": 53, "magnetic_order": "none"}, "run_times": {"this_property": ["Our DFT code, r²SCAN single point with Bader charges (9 atoms, 648 k-points): 23 s on 16 vCPUs (Intel Xeon)."]}}